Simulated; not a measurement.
{"formula": "Y2PtIn3", "space_group": "Pmm2", "property": "Bader charges", "method": {"name": "r²SCAN, with Bader's analysis of the density", "program": "our DFT code", "known_error": "In our tests on over 100 crystals, our DFT code's and VASP's mean charges of an element differed by 0.01 e in the median, and by about 0.3 e at most, in perchlorates, where our DFT code's match a calculation with all the electrons."}, "notes": ["Sites are numbered by element in the order of the structure's list, and are given only where an element's atoms differ by 0.05 e or more.", "A Bader charge is not an oxidation state: in a salt it's usually smaller, and in an alloy it also counts how the atoms share the space.", "Our own script averages the atoms' charges, and gives any maximum of the density on a bond between two like atoms of a non-metal or metalloid to those atoms.", "Electrons between the atoms, as in an electride, count as an atom's unless the density has a maximum there.", "The values leave out spin–orbit coupling."], "structure": {"cell": {"a": 3.659, "b": 4.771, "c": 8.238}, "sites": [["Y", "1a", 0, 0, 0], ["Y", "1b", 0, 0.5, 0.4415], ["Pt", "1c", 0.5, 0, 0.2913], ["In", "1c", 0.5, 0, 0.6185], ["In", "1d", 0.5, 0.5, 0.1356], ["In", "1d", 0.5, 0.5, 0.7959]], "relaxed_in": "r²SCAN", "starting_structure": "a calculated one from the Alexandria database"}, "values": {"mean_charges_e": {"Y": 1.66, "Pt": -1.66, "In": -0.55}, "charges_of_unlike_sites_e": {"Y1": 1.62, "Y2": 1.69, "In1": -0.45, "In2": -0.47, "In3": -0.74}, "mean_basin_volumes_Å3": {"Y": 16.9, "Pt": 28.3, "In": 27.2}}, "ground_state": {"method": "r²SCAN", "program": "our DFT code", "energy_above_hull_meV_per_atom": 108, "magnetic_order": "none"}, "run_times": {"this_property": ["Our DFT code, r²SCAN single point with Bader charges (6 atoms, 630 k-points): 28 s on 4 vCPUs (AMD EPYC)."]}}